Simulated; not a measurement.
{"formula": "ScHfCu10", "space_group": "Pmmm", "property": "Bader charges", "method": {"name": "r²SCAN, with Bader's analysis of the density", "program": "our DFT code", "known_error": "In our tests on over 100 crystals, our DFT code's and VASP's mean charges of an element differed by 0.01 e in the median, and by about 0.3 e at most, in perchlorates, where our DFT code's match a calculation with all the electrons."}, "notes": ["Sites are numbered by element in the order of the structure's list, and are given only where an element's atoms differ by 0.05 e or more.", "A Bader charge is not an oxidation state: in a salt it's usually smaller, and in an alloy it also counts how the atoms share the space.", "Our own script averages the atoms' charges, and gives any maximum of the density on a bond between two like atoms of a non-metal or metalloid to those atoms.", "Electrons between the atoms, as in an electride, count as an atom's unless the density has a maximum there.", "The values leave out spin–orbit coupling."], "structure": {"cell": {"a": 4.057, "b": 4.808, "c": 8.342}, "sites": [["Sc", "1a", 0, 0, 0], ["Hf", "1g", 0, 0.5, 0.5], ["Cu", "1d", 0.5, 0, 0.5], ["Cu", "1f", 0.5, 0.5, 0], ["Cu", "2q", 0, 0, 0.3338], ["Cu", "2r", 0, 0.5, 0.1671], ["Cu", "4v", 0.5, 0.2526, 0.2534]], "relaxed_in": "r²SCAN", "starting_structure": "a calculated one from the Alexandria database"}, "values": {"mean_charges_e": {"Sc": 1.65, "Hf": 1.71, "Cu": -0.34}, "charges_of_unlike_sites_e": {"Cu1": -0.27, "Cu2": -0.3, "Cu3": -0.42, "Cu4": -0.42, "Cu5": -0.28}, "mean_basin_volumes_Å3": {"Sc": 11.7, "Hf": 15.0, "Cu": 13.6}}, "ground_state": {"method": "r²SCAN", "program": "our DFT code", "energy_above_hull_meV_per_atom": 68, "magnetic_order": "none"}, "run_times": {"this_property": ["Our DFT code, r²SCAN single point with Bader charges (12 atoms, 540 k-points): 50 s on 4 vCPUs (AMD EPYC)."]}}